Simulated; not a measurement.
{"formula": "AgGaS2", "space_group": "I-42d", "property": "relaxed structure and ground state", "method": {"name": "revPBE+D3", "program": "dft", "in_general": "The crystal is relaxed with density functional theory in a plane-wave PAW code, using revPBE+D3, with spin. That is revPBE, a GGA functional, with the D3(BJ) correction for dispersion forces. DFT starts from a learned potential's guess (PET-MAD or PET-OMat) where that lies near the starting structure, and from the starting structure too where the guess goes far. A few collinear magnetic orders are tried wherever a moment survives, and the relaxation keeps the starting symmetry unless such an order lowers it. All this is at 0 K, for perfectly ordered crystals, without zero-point energy, spin–orbit coupling or a Hubbard U."}, "values": {"volume_Å3_per_atom": 21.0, "density_g_per_cm3": 4.78, "formation_energy_eV_per_atom": -0.506, "band_gap_eV": 1.21, "least_direct_gap_eV": 1.21, "magnetic_order": "none"}, "structure": {"cell": {"a": 5.725, "c": 10.252}, "sites": [["Ag", "4a", 0, 0, 0], ["Ga", "4b", 0, 0, 0.5], ["S", "8d", 0.2853, 0.25, 0.125]], "relaxed_in": "revPBE+D3", "starting_structure": "a measured one from the Crystallography Open Database", "before_relaxation": {"space_group": "I-42d", "cell": {"a": 5.743, "c": 10.26}, "sites": [["Ag", "4a", 0, 0, 0], ["Ga", "4b", 0, 0, 0.5], ["S", "8d", 0.28, 0.25, 0.125]]}}, "measured": ["Measured at an unlisted temperature: a = 5.743 Å and c = 10.260 Å (Hahn et al., Zeitschrift für anorganische und allgemeine Chemie, 1953; COD 1509348). The relaxed volume is 0.7% smaller. In the measured cell, the relaxed fractional coordinates put every atom within 0.03 Å of its measured place."], "notes_on_the_results": {"notes": ["Relaxed AgGaS₂: space group I-42d, 8 atoms in the primitive cell, 21.00 Å³ per atom, 4.78 g/cm³", "Neighbours: Ag has 4 S at 2.52 Å [AgS₄ tetrahedron, angles 105 to 119°]. Ga has 4 S at 2.28 Å [GaS₄ tetrahedron]. S has 2 Ga at 2.28 Å (115° apart) and 2 Ag at 2.52 Å. The shortest Ag–Ag distance is 3.84 Å, Ag–Ga 3.84 Å and Ga–Ga 3.84 Å.", "Formation energy: −0.506 eV per atom, from fcc Ag (space group Fm-3m), α-Ga (space group Cmce) and orthorhombic S₈ (space group Fddd).", "Magnetism: no moments survive from a start with parallel spins.", "Band gap (revPBE+D3): 1.21 eV, direct, at Γ."]}, "run_times": {"this_calculation": ["revPBE+D3 single point, 2 runs (8 atoms): 14 s (75 k-points, spin-polarised) and 15 s (245 k-points) on 4 vCPUs (Intel Xeon).", "revPBE+D3 relaxation (8 atoms, 75 k-points, 6 steps): 46 s on 4 vCPUs (Intel Xeon).", "revPBE+D3 single point with band energies, 2 runs (8 atoms, 75 k-points): 9 s (bands at 3 k-points) and 20 s (bands at 38 k-points) on 4 vCPUs (Intel Xeon).", "s-dftd3, D3 dispersion energies at several volumes (8 atoms): 1 s on 4 vCPUs (AMD EPYC).", "Together these used 7.0 vCPU-minutes."]}}